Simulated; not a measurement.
{"series": "HCl* → Cl* + H* on NiSi₂(111)", "what_changes": "the layer that covers the face", "about": "These values are gathered from the members' own records, and the series may have further members that aren't given here. A pair of members is compared in the methods that have both. The methods disagree on it if two put it in opposite orders, each by more than any stated margin, and it's otherwise too close to tell if one is within that margin. Signs are counted likewise. A percentage is null where the mean size is within the margin. Agreement between methods doesn't show that they're right.", "quantities": [{"quantity": "the top above the free molecule, in eV", "methods_and_checks": ["Plane-wave PAW DFT. rev-vdW-DF2 made the structures and vibrations, from starts that learned potentials proposed, and r²SCAN+rVV10, optB88-vdW and RPBE are single points on those structures. optB88-vdW is close kin to rev-vdW-DF2, so their agreement shows little. RPBE has no dispersion, so it binds large fragments too weakly, to the slab and to each other. A star marks what is adsorbed. Energies are electronic, with no zero-point energy unless they say so. PET-MAD ran with D3 dispersion. A covered cell keeps its whole layer, and no barrier to getting through that is counted. Against 15 barriers of small molecules on Ru, Rh, Ir and NiAl, derived from measurements (three are those of functionals that match molecular beams, one of them RPBE), the mean absolute error was 0.41 eV (46% of the mean size) in rev-vdW-DF2, 0.50 (55%) in r²SCAN+rVV10, 0.35 (39%) in optB88-vdW and 0.16 (18%) in RPBE. On average rev-vdW-DF2 put the 7 from the gas 0.56 eV (77%) too low, the 5 splittings on the surface 0.29 eV (31%) too low and the 3 recombinations 0.28 eV (22%) too high. In rev-vdW-DF2, 29 differences between them of over 0.2 eV (0.87 on average) were 58% off, and 86% had the right sign. So rev-vdW-DF2 missed our pass mark (0.2 eV and 25%, with differences under 50% off and 85% right in sign). RPBE met it. Trends between faces are barely tested. No measured case had a halogen, a precursor or a large ligand, or was on Mo or a silicide. That check is of clean faces. Among spectators only two values were checked, water's binding among O on Ru and CO's barrier to burning among O on Rh (with 0.44 of a layer, against the measured 0.5), and the mean absolute error was 0.18 eV (20% of the mean size) in rev-vdW-DF2, 0.33 (37%) in r²SCAN+rVV10, 0.18 (21%) in optB88-vdW and 0.27 (30%) in RPBE. These are too few for a pass."], "members": [{"member": "none", "rev-vdW-DF2": 0.05, "r²SCAN+rVV10": 0.07, "optB88-vdW": 0.03, "RPBE": 0.43}, {"member": "Cl*, 6 in the cell, or 5.2 a nm²", "note": "Its own record lists doubts.", "rev-vdW-DF2": 0.06, "r²SCAN+rVV10": 0.05, "optB88-vdW": 0.07, "RPBE": 0.51}, {"member": "Cl*, 11 in the cell, or 9.5 a nm²", "note": "Its own record lists doubts. ", "rev-vdW-DF2": 1.06, "r²SCAN+rVV10": 1.18, "optB88-vdW": 1.06, "RPBE": 1.98}, {"member": "Si*, 12 in the cell, or 10.4 a nm²", "rev-vdW-DF2": -0.33, "r²SCAN+rVV10": -0.33, "optB88-vdW": -0.39, "RPBE": 0.14}, {"member": "Ni*, 18 in the cell, or 15.6 a nm²", "rev-vdW-DF2": -0.35, "r²SCAN+rVV10": -0.42, "optB88-vdW": -0.32, "RPBE": 0.14}], "agreement": {"margin": 0.05, "all methods but RPBE": {"on_each_member's_sign": {"agree": 3, "disagree": 0, "too_close_to_tell": 2}, "on_each_pair's_order": {"agree": 8, "disagree": 1, "too_close_to_tell": 1}}, "all methods": {"on_each_member's_sign": {"agree": 1, "disagree": 2, "too_close_to_tell": 2}, "on_each_pair's_order": {"agree": 8, "disagree": 1, "too_close_to_tell": 1}}, "r²SCAN+rVV10 against rev-vdW-DF2": {"on_each_member's_sign": {"agree": 3, "disagree": 0, "too_close_to_tell": 2}, "on_each_pair's_order": {"agree": 8, "disagree": 0, "too_close_to_tell": 2}, "mean_difference": 0.012, "mean_absolute_difference_as_percent_of_the_mean_size": 11.9, "mean_absolute_difference_in_changes_between_members_as_percent_of_their_mean_size": 12.8}, "optB88-vdW against rev-vdW-DF2": {"on_each_member's_sign": {"agree": 4, "disagree": 0, "too_close_to_tell": 1}, "on_each_pair's_order": {"agree": 8, "disagree": 0, "too_close_to_tell": 2}, "mean_difference": -0.008, "mean_absolute_difference_as_percent_of_the_mean_size": 6.5, "mean_absolute_difference_in_changes_between_members_as_percent_of_their_mean_size": 6.5}, "RPBE against rev-vdW-DF2": {"on_each_member's_sign": {"agree": 2, "disagree": 2, "too_close_to_tell": 1}, "on_each_pair's_order": {"agree": 8, "disagree": 0, "too_close_to_tell": 2}, "mean_difference": 0.542, "mean_absolute_difference_as_percent_of_the_mean_size": 146.5, "mean_absolute_difference_in_changes_between_members_as_percent_of_their_mean_size": 34.9}}}]}